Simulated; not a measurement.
{"formula": "Fr2LiCrCl6", "space_group": "P-3m1", "property": "Bader charges", "method": {"name": "r²SCAN+U+rVV10 (U = 1 eV on Cr), with Bader's analysis of the density", "program": "our DFT code", "known_error": "In our tests on over 100 crystals, our DFT code's and VASP's mean charges of an element differed by 0.01 e in the median, and by about 0.3 e at most, in perchlorates, where our DFT code's match a calculation with all the electrons."}, "notes": ["A Bader charge is not an oxidation state: in a salt it's usually smaller, and in an alloy it also counts how the atoms share the space.", "Our own script averages the atoms' charges, and gives any maximum of the density on a bond between two like atoms of a non-metal or metalloid to those atoms.", "The values leave out spin–orbit coupling.", "The remaining notes are on the crystal's structure and ground state.", "Nearly all the compounds of Fr from which the hull is built are copies of like elements' compounds, so a missing competing phase is likelier than usual.", "In our tests on five chlorides and bromides, the gap in r²SCAN with a U was up to 1.5 eV too narrow.", "r²SCAN+U+rVV10 can choose the wrong magnetic order, or give one to a crystal that really has none."], "values": {"mean_charges_e": {"Fr": 0.89, "Li": 0.9, "Cr": 1.66, "Cl": -0.72}, "mean_basin_volumes_Å3": {"Fr": 40.1, "Li": 3.4, "Cr": 9.1, "Cl": 29.8}}, "structure": {"cell": {"a": 7.225, "c": 6.005}, "sites": [["Fr", "2d", "1/3", "2/3", 0.2391], ["Li", "1a", 0, 0, 0], ["Cr", "1b", 0, 0, 0.5], ["Cl", "6i", 0.1532, 0.8468, 0.7309]], "relaxed_in": "r²SCAN+U+rVV10 (U = 1 eV on Cr)", "starting_structure": "a guess, made by putting other elements into another crystal's structure, with its cell estimated from like compounds, by learned potentials and a fit to DFT's volumes"}, "ground_state": {"method": "r²SCAN+U+rVV10", "program": "our DFT code", "energy_above_hull_meV_per_atom": 0, "magnetic_order": "antiferromagnetic"}, "run_times": {"this_property": ["Our DFT code, r²SCAN+U+rVV10 single point with Bader charges (20 atoms, 108 k-points, spin-polarised): 66 s on 16 vCPUs (Intel Xeon)."]}}